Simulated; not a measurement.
{"formula": "Ni(SeO3)2", "space_group": "P2_1/c", "property": "refractive index and optical absorption", "method": {"name": "r²SCAN+U by independent particles, moved to HSE06's gap, without excitons, local fields, phonons or spin–orbit coupling", "program": "dft", "known_error": "In our tests on 54 crystals with direct gaps over 1.2 eV, it missed the refractive index measured below the gap by 3% on average, while Abbe numbers were about a quarter too high, and absorption near the edge was often only half the measured."}, "notes": ["The onsets share the error of HSE06's gap. In our tests on eight compounds of Cr, Fe, Co or Ni without moments, HSE06's gap was always wider than the measured one, by 0.5 to 2.3 eV, about as much as it lay above plain r²SCAN's.", "Coordinates of k are in the reciprocal axes of the conventional cell.", "The remaining notes are on the crystal's structure and ground state.", "In a compound of low-spin Fe, Co or Ni without moments, the gap in r²SCAN+U can be too wide as well as too narrow."], "caution": "Some of these results are doubtful; see the notes after them.", "values": {"refractive_index_at_long_wavelengths": 2.4, "electronic_permittivity": 5.77, "refractive_index_at_589_nm": 2.7, "refractive_index_at_589_nm_by_polarisation": {"at 24° from c": 2.6, "along b": 2.62, "at 11° from a": 2.87}, "birefringence_at_long_wavelengths": 0.179, "birefringence_at_589_nm": 0.266, "abbe_number": null, "onset_of_direct_absorption_at_1_per_μm_eV": 2.58, "onset_above_band_gap_eV": 0.25, "onset_of_direct_absorption_at_10_per_μm_eV": 2.74, "direct_absorption_at_589_nm_per_μm": 0, "efficiency_of_an_ideal_solar_cell_0.5_μm_thick_by_direct_absorption_percent": 10.0}, "structure": {"cell": {"a": 4.991, "b": 6.59, "c": 8.64, "beta": 124.47}, "sites": [["Ni", "2a", 0, 0, 0], ["Se", "4e", 0.3153, 0.1722, 0.8003], ["O", "4e", 0.1952, 0.0774, 0.2492], ["O", "4e", 0.2761, 0.7251, 0.5799], ["O", "4e", 0.3035, 0.1618, 0.9977]], "relaxed_in": "r²SCAN+U (U = 2.4 eV on Ni)", "starting_structure": "a guess, made by putting other elements into another crystal's structure, and relaxing or resizing it with learned potentials"}, "ground_state": {"method": "r²SCAN+U", "program": "dft", "energy_above_hull_meV_per_atom": 117, "magnetic_order": "none"}, "notes_on_the_results": {"notes": ["Every transition is moved up by 0.98 eV, which makes the least direct gap 2.54 eV, as in HSE06. The band gap in HSE06 is 2.33 eV, and without phonons nothing is absorbed between the two.", "The transition across r²SCAN+U's least direct gap, at a point near k = (0, 0.17, 0), is weak: its Kane energy 2|p|²/m is 0.05 eV, as a mean over polarisations. That is summed over the 2 transitions within about 0.03 eV of the lowest. No transition at that point up to 3.0 eV higher has a mean Kane energy of 1 eV.", "The polarisations' onsets lie close together: their spread, from where one reaches 1 per μm to where all do, is 0.08 eV.", "Up to 10 eV, the mean ε₂, smoothed by 0.1 eV, has peaks of 10 at 3.5 eV, 3.0 at 4.9 eV and 4.7 at 7.7 eV.", "The mean index rises by 0.4578 from 656 to 486 nm, for an Abbe number of 3.7, which doesn't count, since the crystal absorbs at or near those wavelengths.", "Sunlight (AM1.5G) offers 8.5 mA/cm² above the band gap of 2.33 eV, of which a film 500 nm thick on a mirror, with no reflection at its front, absorbs 5.4 by direct transitions. With only the radiative loss of a perfect absorber with that gap, a film's efficiency would be 10.0%.", "If this gap lies between the filled and the empty d levels of Ni, HSE06 may overstate it, since in pyrite it sets such levels over 1 eV farther apart than GW does (Zhang and Jiang, 2021, Front. Chem. 9, 747972). The onsets would then be too high, and the index too low."]}, "run_times": {"this_property": ["HSE06 single point with band energies (18 atoms, 64 k-points, bands at 3 k-points): 41 s on 16 vCPUs (AMD EPYC).", "r²SCAN+U single point with independent-particle optics (18 atoms, 160 k-points, 80-point k-mesh for the optics, 148 bands, k·p interpolation between the k-points): 30 s on 16 vCPUs (AMD EPYC).", "r²SCAN+U single point with independent-particle optics (18 atoms, 160 k-points, 1 k-point for the optics, 36 empty bands): 20 s on 16 vCPUs (AMD EPYC).", "Together these used 24 vCPU-minutes."]}}